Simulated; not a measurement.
{"formula": "SrPt2In5", "space_group": "Immm", "property": "optical response and colour of a metal", "method": {"name": "r²SCAN", "program": "dft", "known_error": "In our tests on 21 metals, its reflectance near 633 nm missed the measured one by 4 percentage points in the median, but by 19 to 28 in copper, TiN and AuAl₂, and in an earlier test by 38 in VN."}, "notes": ["The spectrum is that of independent particles, without local fields or spin–orbit coupling. The free electrons' damping isn't calculated, but taken as 0.1 eV. The transitions between bands are smeared by 0.1 eV, and their lifetimes, which would smooth peaks and dips, are left out.", "A reflectance is a flat surface's at normal incidence, and the colour is that of its mirror reflection in daylight. They and ε are means over polarisations. The film is free-standing and has that mean ε, and the sunlight is AM1.5G. The sphere is far smaller than the wavelength, and a value for a range is a mean over photon energy.", "The lowest plasmon is taken as the first energy at which ε₁ rises through zero with an ε₂ under 2, or under 5 if that zero is sharp. The strongest peak of energy loss can lie far higher. Over 8 eV ε₁ often grazes zero, so the plasmon can be many eV wide, and another zero could have counted. Its energy hasn't been tested against measurement."], "structure": {"cell": {"a": 4.359, "b": 8.067, "c": 10.746}, "sites": [["Sr", "2a", 0, 0, 0], ["Pt", "4j", 0.5, 0, 0.255], ["In", "2d", 0.5, 0, 0.5], ["In", "8l", 0, 0.1948, 0.3469]], "relaxed_in": "r²SCAN", "starting_structure": "a calculated one from the Alexandria database"}, "values": {"unscreened_plasma_energy_of_free_electrons_eV": 4.69, "least_unscreened_plasma_energy_over_polarisations_eV": 4.25, "polarisation_of_plasmon_and_onset": "along a", "lowest_plasmon_eV": 12.11, "interband_onset_eV": null, "reflectance_percent": {"450 nm": 59, "550 nm": 63, "633 nm": 66, "650 nm": 66}, "permittivity_at_633_nm": {"ε1": -11, "ε2": 23}, "interband_ε2": {"0.5 eV": 31, "0.75 eV": 33, "1 eV": 37, "1.25 eV": 38, "1.5 eV": 37, "2 eV": 22, "3 eV": 10, "5 eV": 5.0}, "plasmonic_quality_−ε1/ε2_at_633_nm": 0.46, "colour_CIELAB": {"L*": 84, "a*": 1, "b*": 4, "C*": 4}, "sunlight_absorbed_by_an_opaque_piece_percent": 36, "daylight_through_a_10_nm_film_percent": 22, "width_of_hyperbolic_range_eV": 0.0, "absorption_of_a_small_sphere_in_water_um2_per_um3": {"400 to 700 nm": 17, "700 to 1350 nm": 3.8}, "mean_interband_ε2_from_800_to_2500_nm": 35}, "ground_state": {"method": "r²SCAN", "program": "dft", "energy_above_hull_meV_per_atom": 24, "magnetic_order": "none"}, "notes_on_the_results": {"notes": ["The free electrons' plasma energy is 4.69 eV (5.1 along a, 4.2 along b and 4.6 along c). The plasmon is given for light polarised along a, where the crystal conducts best. That polarisation's ε₁ first rises through zero at 0.98 eV, but with an ε₂ of 29 that is too damped to count as a plasmon. The lowest zero that is sharp, or has little loss, is the plasmon at 12.11 eV.", "Up to 8 eV, the mean ε₂ of the transitions between bands has a local peak of 38 at 1.2 eV. For light polarised along a, the ε₂ of the transitions between bands is already over 1 at 0.3 eV, the lowest energy that is looked at, so no onset is given. A clear window, in which it stays under 1 just above the plasmon, is looked for only where the plasmon lies under 5 eV.", "At 633 nm, depending on the polarisation, it reflects 63% along a, 66% along b and 68% along c, a contrast of 5 points.", "The absorption of a small sphere of it in water has no strong, clear peak between 0.5 and 5 eV, but rises to 110 μm² per μm³ by 5 eV. The sphere's plasmon needs ε₁ near −3.5 and a small ε₂.", "From 0.62 eV to 0.98 eV, ε₁ is negative for one polarisation and positive for another, and that is the widest of several such stretches. But to count as hyperbolic it has to be larger in size than ε₂ in both, and no such range is 0.05 eV wide. Within that stretch it comes nearest at 0.76 eV, where ε is −16 + 29i along a, 15 + 48i along b and −5.2 + 36i along c."]}, "run_times": {"this_property": ["r²SCAN single point with independent-particle optics (8 atoms, 320 k-points, 80-point k-mesh for the optics, 126 bands, k·p interpolation between the k-points): 81 s on 4 vCPUs (AMD EPYC)."]}}